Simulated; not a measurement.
{"material": "amorphous Sc₀.₇Zr₀.₃O₁.₂N₀.₃ on GaN", "family": "amorphous insulators on GaN and silicon carbide", "design": {"channel": "GaN", "host": "Sc", "guest": "Zr", "share": 0.3, "nitrogen": 0.2}, "what": "one periodic stack of partly crystallised Sc₀.₇Zr₀.₃O₁.₂N₀.₃ and GaN(0001), with two interfaces", "formula": "Ga120Sc31Zr13H18N135O59", "method": "Quenched from the melt with the learned potential PET-MAD, and partly relaxed in r²SCAN with the channel's inner planes held. The barriers use this stack's line-up, HSE06 edges for the channel, and dielectric-dependent PBE0 edges for the vibrating glass. The channel is two mirrored halves, whose backs are capped with hydrogen and face each other across a gap.", "check_against_measurements": {"summary": "Barriers for holes were compared with 18 photoemission values from three groups, mostly of simple oxides on GaN. A change of insulator within one group's values was 0.63 eV off, against 1.03 eV for predicting no change, but among the metal oxides alone it was hardly better than predicting no change. Barriers for electrons failed the same check (1.6 eV off, no better than no change), and oxynitrides, the interface's own dipole and the other properties are unchecked.", "properties": {"barrier for holes": {"bar": "missed, with an error in a change of 0.63 eV, where 0.5 was allowed and predicting no change gives 1.03", "least_change_taken_as_resolved": "0.65 eV"}}, "failed": {"barrier for electrons": "an error in a change of 1.63 eV, against a bar of 0.50 and 1.60 for predicting no change"}}, "known_limit": "Against 12 measured cases on GaN and SiC, ten of this method's conduction edges were within about 0.8 eV, as often high as low. MgO's was about 3 eV too low, and that of an oxide of Al and Ti 1.5 eV too high. So a change in the barrier for electrons between insulators was no better than predicting none.", "caveats": ["By our own rule, a cell is partly crystallised if its cations' strongest Bragg peak is over half a perfect crystal's. Glassy ones have 0.15 to 0.4 of it, and some lie between.", "The hybrid's gaps of these glasses can miss those of real films by about 2 eV either way. Silica's is 9.9 eV against a measured 8.9 (Afanas'ev and Stesmans, 2000), and MgO's barriers on GaN are 2.3 eV for holes and 0.1 for electrons, against a measured 1.2 and 2.8 (Supardan and colleagues, 2019)."], "quench_ps": 13.8, "partly_crystallised": true, "strongest_bragg_peak_of_the_cations": 0.577, "barriers_ev": {"electrons": 1.079, "holes": 0.131}, "r2scan_gap_at_one_k_point_ev": 2.093, "largest_force_left_ev_angstrom": 0.115, "structure_from_learned_potential": {"lattice_angstrom": [[9.567, 5.524, 0.0], [-9.567, 5.524, 0.0], [0.0, 0.0, 44.463]], "sites_fractional": [["Ga", 0.9986, 0.5049, 0.6309], ["Ga", 0.165, 0.8363, 0.6308], ["Ga", 0.9991, 0.0046, 0.6311], ["Ga", 0.1651, 0.3363, 0.6319], ["Ga", 0.3309, 0.668, 0.6319], ["Ga", 0.3321, 0.1728, 0.6314], ["Ga", 0.5006, 0.5042, 0.6316], ["Ga", 0.6645, 0.8363, 0.6306], ["Ga", 0.4984, 0.0036, 0.6312], ["Ga", 0.6623, 0.3346, 0.6306], ["Ga", 0.835, 0.6703, 0.6297], ["Ga", 0.8298, 0.1675, 0.6304], ["N", 0.1647, 0.67, 0.6166], ["N", 0.3321, 0.0045, 0.6175], ["N", 0.1662, 0.1716, 0.6167], ["N", 0.3314, 0.5021, 0.6172], ["N", 0.4973, 0.8355, 0.6172], ["N", 0.4978, 0.3363, 0.6164], ["N", 0.6674, 0.6712, 0.6165], ["N", 0.8318, 0.0021, 0.6167], ["N", 0.6644, 0.1679, 0.6163], ["N", 0.8308, 0.5009, 0.6166], ["N", 0.001, 0.8387, 0.6165], ["N", 0.9983, 0.336, 0.6176], ["Ga", 0.1666, 0.6671, 0.5727], ["Ga", 0.3333, 0.0008, 0.5729], ["Ga", 0.1669, 0.1676, 0.5728], ["Ga", 0.3331, 0.5002, 0.5731], ["Ga", 0.4995, 0.8334, 0.5729], ["Ga", 0.4996, 0.3337, 0.5726], ["Ga", 0.6665, 0.6671, 0.5726], ["Ga", 0.8332, 0.0, 0.5726], ["Ga", 0.6663, 0.1666, 0.5725], ["Ga", 0.833, 0.4998, 0.5725], ["Ga", 0.0004, 0.8343, 0.5725], ["Ga", 0.0002, 0.3337, 0.573], ["N", 0.0, 0.5, 0.5582], ["N", 0.1667, 0.8333, 0.5582], ["N", 0.0, 0.0, 0.5582], ["N", 0.1667, 0.3333, 0.5582], ["N", 0.3333, 0.6667, 0.5582], ["N", 0.3333, 0.1667, 0.5582], ["N", 0.5, 0.5, 0.5582], ["N", 0.6667, 0.8333, 0.5582], ["N", 0.5, 0.0, 0.5582], ["N", 0.6667, 0.3333, 0.5582], ["N", 0.8333, 0.6667, 0.5582], ["N", 0.8333, 0.1667, 0.5582], ["Ga", 0.0, 0.5, 0.5142], ["Ga", 0.1667, 0.8333, 0.5142], ["Ga", 0.0, 0.0, 0.5142], ["Ga", 0.1667, 0.3333, 0.5142], ["Ga", 0.3333, 0.6667, 0.5142], ["Ga", 0.3333, 0.1667, 0.5142], ["Ga", 0.5, 0.5, 0.5142], ["Ga", 0.6667, 0.8333, 0.5142], ["Ga", 0.5, 0.0, 0.5142], ["Ga", 0.6667, 0.3333, 0.5142], ["Ga", 0.8333, 0.6667, 0.5142], ["Ga", 0.8333, 0.1667, 0.5142], ["N", 0.1667, 0.6667, 0.4998], ["N", 0.3333, 1.0, 0.4998], ["N", 0.1667, 0.1667, 0.4998], ["N", 0.3333, 0.5, 0.4998], ["N", 0.5, 0.8333, 0.4998], ["N", 0.5, 0.3333, 0.4998], ["N", 0.6667, 0.6667, 0.4998], ["N", 0.8333, 1.0, 0.4998], ["N", 0.6667, 0.1667, 0.4998], ["N", 0.8333, 0.5, 0.4998], ["N", 0.0, 0.8333, 0.4998], ["N", 1.0, 0.3333, 0.4998], ["Ga", 0.1667, 0.6667, 0.4558], ["Ga", 0.3333, 1.0, 0.4558], ["Ga", 0.1667, 0.1667, 0.4558], ["Ga", 0.3333, 0.5, 0.4558], ["Ga", 0.5, 0.8333, 0.4558], ["Ga", 0.5, 0.3333, 0.4558], ["Ga", 0.6667, 0.6667, 0.4558], ["Ga", 0.8333, 1.0, 0.4558], ["Ga", 0.6667, 0.1667, 0.4558], ["Ga", 0.8333, 0.5, 0.4558], ["Ga", 0.0, 0.8333, 0.4558], ["Ga", 1.0, 0.3333, 0.4558], ["N", 0.0, 0.5, 0.4414], ["N", 0.1667, 0.8333, 0.4414], ["N", 0.0, 0.0, 0.4414], ["N", 0.1667, 0.3333, 0.4414], ["N", 0.3333, 0.6667, 0.4414], ["N", 0.3333, 0.1667, 0.4414], ["N", 0.5, 0.5, 0.4414], ["N", 0.6667, 0.8333, 0.4414], ["N", 0.5, 0.0, 0.4414], ["N", 0.6667, 0.3333, 0.4414], ["N", 0.8333, 0.6667, 0.4414], ["N", 0.8333, 0.1667, 0.4414], ["Ga", 0.0, 0.5, 0.3974], ["Ga", 0.1667, 0.8333, 0.3974], ["Ga", 0.0, 0.0, 0.3974], ["Ga", 0.1667, 0.3333, 0.3974], ["Ga", 0.3333, 0.6667, 0.3974], ["Ga", 0.3333, 0.1667, 0.3974], ["Ga", 0.5, 0.5, 0.3974], ["Ga", 0.6667, 0.8333, 0.3974], ["Ga", 0.5, 0.0, 0.3974], ["Ga", 0.6667, 0.3333, 0.3974], ["Ga", 0.8333, 0.6667, 0.3974], ["Ga", 0.8333, 0.1667, 0.3974], ["N", 0.1667, 0.6667, 0.383], ["N", 0.3333, 1.0, 0.383], ["N", 0.1667, 0.1667, 0.383], ["N", 0.3333, 0.5, 0.383], ["N", 0.5, 0.8333, 0.383], ["N", 0.5, 0.3333, 0.383], ["N", 0.6667, 0.6667, 0.383], ["N", 0.8333, 1.0, 0.383], ["N", 0.6667, 0.1667, 0.383], ["N", 0.8333, 0.5, 0.383], ["N", 0.0, 0.8333, 0.383], ["N", 1.0, 0.3333, 0.383], ["H", 0.3333, 1.0, 0.36], ["H", 0.1667, 0.1667, 0.36], ["H", 0.3333, 0.5, 0.36], ["H", 0.5, 0.8333, 0.36], ["H", 0.6667, 0.6667, 0.36], ["H", 0.6667, 0.1667, 0.36], ["H", 0.8333, 0.5, 0.36], ["H", 0.0, 0.8333, 0.36], ["H", 1.0, 0.3333, 0.36], ["Ga", 0.0034, 0.494, 0.0007], ["Ga", 0.1706, 0.8302, 0.0018], ["Ga", 0.0047, 0.9957, 0.0007], ["Ga", 0.1716, 0.329, 0.0004], ["Ga", 0.3404, 0.6624, 0.0022], ["Ga", 0.3393, 0.1642, 0.0009], ["Ga", 0.5069, 0.4956, 0.0019], ["Ga", 0.6721, 0.8295, 0.0006], ["Ga", 0.5075, 0.9963, 0.0003], ["Ga", 0.6725, 0.3287, 1.0], ["Ga", 0.8389, 0.6629, 0.9995], ["Ga", 0.8386, 0.1632, 0.9988], ["N", 0.1704, 0.6616, 0.0142], ["N", 0.3394, 0.9956, 0.0146], ["N", 0.1707, 0.1628, 0.0152], ["N", 0.3387, 0.4956, 0.0152], ["N", 0.5045, 0.8304, 0.0151], ["N", 0.5075, 0.3297, 0.0153], ["N", 0.6735, 0.6634, 0.0144], ["N", 0.8385, 0.9983, 0.0139], ["N", 0.6721, 0.1632, 0.014], ["N", 0.8376, 0.4959, 0.0141], ["N", 0.0031, 0.8287, 0.0149], ["N", 0.0037, 0.329, 0.0145], ["Ga", 0.1669, 0.6658, 0.0586], ["Ga", 0.3344, 0.9997, 0.0586], ["Ga", 0.1671, 0.1662, 0.0586], ["Ga", 0.3337, 0.499, 0.0589], ["Ga", 0.5007, 0.8335, 0.0588], ["Ga", 0.5011, 0.3327, 0.0588], ["Ga", 0.6678, 0.6665, 0.0585], ["Ga", 0.8342, 0.0004, 0.0581], ["Ga", 0.6676, 0.1664, 0.0582], ["Ga", 0.8336, 0.4995, 0.0583], ["Ga", 0.0, 0.8327, 0.0587], ["Ga", 0.0002, 0.3324, 0.0583], ["N", 0.0, 0.5, 0.0728], ["N", 0.1667, 0.8333, 0.0728], ["N", 0.0, 0.0, 0.0728], ["N", 0.1667, 0.3333, 0.0728], ["N", 0.3333, 0.6667, 0.0728], ["N", 0.3333, 0.1667, 0.0728], ["N", 0.5, 0.5, 0.0728], ["N", 0.6667, 0.8333, 0.0728], ["N", 0.5, 0.0, 0.0728], ["N", 0.6667, 0.3333, 0.0728], ["N", 0.8333, 0.6667, 0.0728], ["N", 0.8333, 0.1667, 0.0728], ["Ga", 0.0, 0.5, 0.1168], ["Ga", 0.1667, 0.8333, 0.1168], ["Ga", 0.0, 0.0, 0.1168], ["Ga", 0.1667, 0.3333, 0.1168], ["Ga", 0.3333, 0.6667, 0.1168], ["Ga", 0.3333, 0.1667, 0.1168], ["Ga", 0.5, 0.5, 0.1168], ["Ga", 0.6667, 0.8333, 0.1168], ["Ga", 0.5, 0.0, 0.1168], ["Ga", 0.6667, 0.3333, 0.1168], ["Ga", 0.8333, 0.6667, 0.1168], ["Ga", 0.8333, 0.1667, 0.1168], ["N", 0.1667, 0.6667, 0.1312], ["N", 0.3333, 1.0, 0.1312], ["N", 0.1667, 0.1667, 0.1312], ["N", 0.3333, 0.5, 0.1312], ["N", 0.5, 0.8333, 0.1312], ["N", 0.5, 0.3333, 0.1312], ["N", 0.6667, 0.6667, 0.1312], ["N", 0.8333, 1.0, 0.1312], ["N", 0.6667, 0.1667, 0.1312], ["N", 0.8333, 0.5, 0.1312], ["N", 0.0, 0.8333, 0.1312], ["N", 1.0, 0.3333, 0.1312], ["Ga", 0.1667, 0.6667, 0.1752], ["Ga", 0.3333, 1.0, 0.1752], ["Ga", 0.1667, 0.1667, 0.1752], ["Ga", 0.3333, 0.5, 0.1752], ["Ga", 0.5, 0.8333, 0.1752], ["Ga", 0.5, 0.3333, 0.1752], ["Ga", 0.6667, 0.6667, 0.1752], ["Ga", 0.8333, 1.0, 0.1752], ["Ga", 0.6667, 0.1667, 0.1752], ["Ga", 0.8333, 0.5, 0.1752], ["Ga", 0.0, 0.8333, 0.1752], ["Ga", 1.0, 0.3333, 0.1752], ["N", 0.0, 0.5, 0.1896], ["N", 0.1667, 0.8333, 0.1896], ["N", 0.0, 0.0, 0.1896], ["N", 0.1667, 0.3333, 0.1896], ["N", 0.3333, 0.6667, 0.1896], ["N", 0.3333, 0.1667, 0.1896], ["N", 0.5, 0.5, 0.1896], ["N", 0.6667, 0.8333, 0.1896], ["N", 0.5, 0.0, 0.1896], ["N", 0.6667, 0.3333, 0.1896], ["N", 0.8333, 0.6667, 0.1896], ["N", 0.8333, 0.1667, 0.1896], ["Ga", 0.0, 0.5, 0.2336], ["Ga", 0.1667, 0.8333, 0.2336], ["Ga", 0.0, 0.0, 0.2336], ["Ga", 0.1667, 0.3333, 0.2336], ["Ga", 0.3333, 0.6667, 0.2336], ["Ga", 0.3333, 0.1667, 0.2336], ["Ga", 0.5, 0.5, 0.2336], ["Ga", 0.6667, 0.8333, 0.2336], ["Ga", 0.5, 0.0, 0.2336], ["Ga", 0.6667, 0.3333, 0.2336], ["Ga", 0.8333, 0.6667, 0.2336], ["Ga", 0.8333, 0.1667, 0.2336], ["N", 0.1667, 0.6667, 0.248], ["N", 0.3333, 1.0, 0.248], ["N", 0.1667, 0.1667, 0.248], ["N", 0.3333, 0.5, 0.248], ["N", 0.5, 0.8333, 0.248], ["N", 0.5, 0.3333, 0.248], ["N", 0.6667, 0.6667, 0.248], ["N", 0.8333, 1.0, 0.248], ["N", 0.6667, 0.1667, 0.248], ["N", 0.8333, 0.5, 0.248], ["N", 0.0, 0.8333, 0.248], ["N", 1.0, 0.3333, 0.248], ["H", 0.3333, 1.0, 0.271], ["H", 0.1667, 0.1667, 0.271], ["H", 0.3333, 0.5, 0.271], ["H", 0.5, 0.8333, 0.271], ["H", 0.6667, 0.6667, 0.271], ["H", 0.6667, 0.1667, 0.271], ["H", 0.8333, 0.5, 0.271], ["H", 0.0, 0.8333, 0.271], ["H", 1.0, 0.3333, 0.271], ["O", 0.766, 0.7167, 0.8459], ["O", 0.3531, 0.3235, 0.909], ["O", 0.426, 0.1346, 0.7881], ["Sc", 0.9572, 0.953, 0.7527], ["Sc", 0.845, 0.3256, 0.8595], ["Sc", 0.1419, 0.706, 0.8643], ["O", 0.9278, 0.9911, 0.8468], ["O", 0.6504, 0.3118, 0.6717], ["Sc", 0.3466, 0.3721, 0.696], ["O", 0.1629, 0.8419, 0.6737], ["N", 0.6566, 0.972, 0.8984], ["O", 0.0426, 0.187, 0.9049], ["Sc", 0.6463, 0.8397, 0.7554], ["Sc", 0.2554, 0.9448, 0.8086], ["N", 0.5807, 0.4665, 0.7943], ["O", 0.4939, 0.5533, 0.8473], ["N", 0.4407, 0.3229, 0.7312], ["Sc", 0.9586, 0.5507, 0.8082], ["Zr", 0.0824, 0.1941, 0.8609], ["N", 0.3492, 0.1612, 0.9591], ["O", 0.6485, 0.1669, 0.7246], ["O", 0.1938, 0.5033, 0.9091], ["O", 0.2284, 0.1476, 0.8439], ["N", 0.7939, 0.8698, 0.7891], ["Sc", 0.824, 0.2293, 0.7563], ["O", 0.3074, 0.5143, 0.7302], ["O", 0.3453, 0.8241, 0.9134], ["Sc", 0.0125, 0.3191, 0.9323], ["Sc", 0.1129, 0.3531, 0.8005], ["Sc", 0.4838, 0.0163, 0.7567], ["O", 0.0149, 0.0299, 0.6723], ["O", 0.3049, 0.6665, 0.6728], ["O", 0.1246, 0.5357, 0.7877], ["Zr", 0.8465, 0.5058, 0.9288], ["N", 0.1763, 0.3283, 0.9578], ["O", 0.8428, 0.1784, 0.9569], ["Sc", 0.3472, 0.9933, 0.9366], ["Sc", 0.4935, 0.1975, 0.7008], ["Sc", 0.1491, 0.5009, 0.7008], ["N", 0.7886, 0.3775, 0.7819], ["O", 0.6863, 0.3296, 0.9569], ["O", 0.0241, 0.9859, 0.9593], ["Sc", 0.5202, 0.9448, 0.8599], ["Zr", 0.2895, 0.1791, 0.7595], ["Sc", 0.6538, 0.5123, 0.8624], ["N", 0.2772, 0.329, 0.7832], ["O", 0.9443, 0.1844, 0.7834], ["O", 0.9967, 0.8428, 0.7231], ["O", 0.8647, 0.6558, 0.958], ["O", 0.4801, 0.6474, 0.9053], ["N", 0.5119, 0.5138, 0.6737], ["O", 0.8187, 0.1597, 0.673], ["O", 0.6319, 0.8714, 0.8389], ["Zr", 0.1778, 0.1497, 0.9358], ["Zr", 0.6779, 0.6742, 0.6921], ["O", 0.5245, 0.9951, 0.9574], ["O", 0.3284, 0.8529, 0.7815], ["Sc", 0.375, 0.359, 0.825], ["O", 0.8102, 0.9982, 0.7273], ["N", 0.6549, 0.6574, 0.7383], ["O", 0.5037, 0.3091, 0.8508], ["O", 0.4937, 0.9995, 0.6737], ["Zr", 0.7447, 0.5396, 0.7603], ["Zr", 0.3529, 0.4839, 0.9354], ["O", 0.1212, 0.1252, 0.7292], ["Sc", 0.8233, 0.3485, 0.6959], ["Zr", 0.6206, 0.2963, 0.8102], ["Zr", 0.7698, 0.8774, 0.8756], ["Sc", 0.3238, 0.8281, 0.6966], ["O", 0.1778, 0.8225, 0.9595], ["O", 0.6766, 0.4706, 0.9052], ["O", 0.084, 0.7805, 0.8297], ["O", 0.3381, 0.0259, 0.7253], ["O", 0.8999, 0.6751, 0.786], ["Sc", 0.15, 0.0008, 0.6964], ["Zr", 0.5327, 0.8237, 0.9306], ["Zr", 0.2793, 0.6672, 0.7598], ["O", 0.4745, 0.6816, 0.7806], ["O", 0.6607, 0.1567, 0.8392], ["O", 0.3276, 0.1817, 0.6743], ["Sc", 0.6116, 0.6961, 0.8144], ["O", 0.3484, 0.6542, 0.9595], ["N", 0.1709, 0.6771, 0.7247], ["O", 0.6567, 0.0352, 0.778], ["O", 0.4893, 0.8627, 0.7293], ["O", 0.931, 0.2229, 0.8411], ["O", 0.8457, 0.3241, 0.906], ["O", 0.9909, 0.5091, 0.6733], ["O", 0.505, 0.1518, 0.9085], ["Sc", 0.9924, 0.6771, 0.7017], ["O", 0.8496, 0.8188, 0.906], ["O", 0.504, 0.4783, 0.96], ["N", 0.2141, 0.3845, 0.8427], ["O", 0.6584, 0.8224, 0.9602], ["O", 0.1602, 0.3379, 0.6752], ["Sc", 0.9356, 0.8404, 0.8158], ["O", 0.8451, 0.681, 0.6715], ["Sc", 0.4507, 0.4973, 0.7584], ["Sc", 0.6853, 0.1488, 0.9286], ["Sc", 0.7913, 0.0485, 0.812], ["Zr", 0.3531, 0.1292, 0.8751], ["O", 0.0277, 0.5148, 0.8486], ["Sc", 0.6562, 0.9983, 0.6963], ["Zr", 0.1797, 0.6622, 0.9335], ["O", 0.1118, 0.9837, 0.7857], ["O", 0.8223, 0.5102, 0.7208], ["O", 0.0088, 0.4908, 0.9575], ["O", 0.6627, 0.8384, 0.6735], ["O", 0.7749, 0.4499, 0.8403], ["O", 0.3618, 0.9871, 0.8494], ["Sc", 0.9838, 0.1697, 0.7002], ["Sc", 0.516, 0.3236, 0.935], ["N", 0.0251, 0.66, 0.9071], ["Sc", 0.0032, 0.829, 0.9296], ["Sc", 0.3331, 0.5638, 0.8681], ["N", 0.9662, 0.3243, 0.7218], ["O", 0.3358, 0.7343, 0.8558], ["N", 0.1978, 0.008, 0.9068]]}, "structure_after_r2scan": {"lattice_angstrom": [[9.567, 5.524, 0.0], [-9.567, 5.524, 0.0], [0.0, 0.0, 44.463]], "sites_fractional": [["Ga", 0.9956, 0.5043, 0.631], ["Ga", 0.162, 0.8356, 0.6309], ["Ga", 0.9966, 0.004, 0.631], ["Ga", 0.1619, 0.3355, 0.6318], ["Ga", 0.3277, 0.6673, 0.6318], ["Ga", 0.3293, 0.1721, 0.6313], ["Ga", 0.4972, 0.503, 0.6316], ["Ga", 0.6619, 0.8358, 0.6306], ["Ga", 0.4956, 0.0025, 0.6309], ["Ga", 0.6592, 0.3335, 0.6303], ["Ga", 0.8321, 0.6697, 0.6297], ["Ga", 0.8271, 0.1671, 0.6304], ["N", 0.1617, 0.6695, 0.6165], ["N", 0.3292, 0.0038, 0.6173], ["N", 0.1637, 0.1711, 0.6165], ["N", 0.3282, 0.5014, 0.617], ["N", 0.4947, 0.8345, 0.6169], ["N", 0.4949, 0.3354, 0.6162], ["N", 0.6647, 0.6706, 0.6164], ["N", 0.8294, 0.0018, 0.6166], ["N", 0.6619, 0.1671, 0.6161], ["N", 0.8281, 0.5004, 0.6164], ["N", 0.9983, 0.838, 0.6164], ["N", 0.9955, 0.3356, 0.6175], ["Ga", 0.1663, 0.6671, 0.5728], ["Ga", 0.333, 0.0008, 0.5731], ["Ga", 0.1667, 0.1677, 0.5729], ["Ga", 0.3327, 0.5001, 0.5732], ["Ga", 0.4992, 0.8333, 0.573], ["Ga", 0.4992, 0.3336, 0.5727], ["Ga", 0.6663, 0.6671, 0.5727], ["Ga", 0.833, 0.0, 0.5727], ["Ga", 0.6661, 0.1666, 0.5726], ["Ga", 0.8328, 0.4998, 0.5727], ["Ga", 0.0002, 0.8342, 0.5727], ["Ga", 0.9999, 0.3338, 0.5731], ["N", 0.0, 0.5, 0.5582], ["N", 0.1667, 0.8333, 0.5582], ["N", 0.0, 0.0, 0.5582], ["N", 0.1667, 0.3333, 0.5582], ["N", 0.3333, 0.6667, 0.5582], ["N", 0.3333, 0.1667, 0.5582], ["N", 0.5, 0.5, 0.5582], ["N", 0.6667, 0.8333, 0.5582], ["N", 0.5, 0.0, 0.5582], ["N", 0.6667, 0.3333, 0.5582], ["N", 0.8333, 0.6667, 0.5582], ["N", 0.8333, 0.1667, 0.5582], ["Ga", 0.0, 0.5, 0.5142], ["Ga", 0.1667, 0.8333, 0.5142], ["Ga", 0.0, 0.0, 0.5142], ["Ga", 0.1667, 0.3333, 0.5142], ["Ga", 0.3333, 0.6667, 0.5142], ["Ga", 0.3333, 0.1667, 0.5142], ["Ga", 0.5, 0.5, 0.5142], ["Ga", 0.6667, 0.8333, 0.5142], ["Ga", 0.5, 0.0, 0.5142], ["Ga", 0.6667, 0.3333, 0.5142], ["Ga", 0.8333, 0.6667, 0.5142], ["Ga", 0.8333, 0.1667, 0.5142], ["N", 0.1667, 0.6667, 0.4998], ["N", 0.3333, 1.0, 0.4998], ["N", 0.1667, 0.1667, 0.4998], ["N", 0.3333, 0.5, 0.4998], ["N", 0.5, 0.8333, 0.4998], ["N", 0.5, 0.3333, 0.4998], ["N", 0.6667, 0.6667, 0.4998], ["N", 0.8333, 1.0, 0.4998], ["N", 0.6667, 0.1667, 0.4998], ["N", 0.8333, 0.5, 0.4998], ["N", 0.0, 0.8333, 0.4998], ["N", 1.0, 0.3333, 0.4998], ["Ga", 0.1667, 0.6667, 0.4558], ["Ga", 0.3333, 1.0, 0.4558], ["Ga", 0.1667, 0.1667, 0.4558], ["Ga", 0.3333, 0.5, 0.4558], ["Ga", 0.5, 0.8333, 0.4558], ["Ga", 0.5, 0.3333, 0.4558], ["Ga", 0.6667, 0.6667, 0.4558], ["Ga", 0.8333, 1.0, 0.4558], ["Ga", 0.6667, 0.1667, 0.4558], ["Ga", 0.8333, 0.5, 0.4558], ["Ga", 0.0, 0.8333, 0.4558], ["Ga", 1.0, 0.3333, 0.4558], ["N", 0.0, 0.5, 0.4414], ["N", 0.1667, 0.8333, 0.4414], ["N", 0.0, 0.0, 0.4414], ["N", 0.1667, 0.3333, 0.4414], ["N", 0.3333, 0.6667, 0.4414], ["N", 0.3333, 0.1667, 0.4414], ["N", 0.5, 0.5, 0.4414], ["N", 0.6667, 0.8333, 0.4414], ["N", 0.5, 0.0, 0.4414], ["N", 0.6667, 0.3333, 0.4414], ["N", 0.8333, 0.6667, 0.4414], ["N", 0.8333, 0.1667, 0.4414], ["Ga", 0.0, 0.5, 0.3974], ["Ga", 0.1667, 0.8333, 0.3974], ["Ga", 0.0, 0.0, 0.3974], ["Ga", 0.1667, 0.3333, 0.3974], ["Ga", 0.3333, 0.6667, 0.3974], ["Ga", 0.3333, 0.1667, 0.3974], ["Ga", 0.5, 0.5, 0.3974], ["Ga", 0.6667, 0.8333, 0.3974], ["Ga", 0.5, 0.0, 0.3974], ["Ga", 0.6667, 0.3333, 0.3974], ["Ga", 0.8333, 0.6667, 0.3974], ["Ga", 0.8333, 0.1667, 0.3974], ["N", 0.1667, 0.6667, 0.383], ["N", 0.3333, 1.0, 0.383], ["N", 0.1667, 0.1667, 0.383], ["N", 0.3333, 0.5, 0.383], ["N", 0.5, 0.8333, 0.383], ["N", 0.5, 0.3333, 0.383], ["N", 0.6667, 0.6667, 0.383], ["N", 0.8333, 1.0, 0.383], ["N", 0.6667, 0.1667, 0.383], ["N", 0.8333, 0.5, 0.383], ["N", 0.0, 0.8333, 0.383], ["N", 1.0, 0.3333, 0.383], ["H", 0.3333, 1.0, 0.36], ["H", 0.1667, 0.1667, 0.36], ["H", 0.3333, 0.5, 0.36], ["H", 0.5, 0.8333, 0.36], ["H", 0.6667, 0.6667, 0.36], ["H", 0.6667, 0.1667, 0.36], ["H", 0.8333, 0.5, 0.36], ["H", 0.0, 0.8333, 0.36], ["H", 1.0, 0.3333, 0.36], ["Ga", 0.002, 0.4955, 0.0001], ["Ga", 0.1696, 0.8318, 0.0013], ["Ga", 0.0037, 0.9971, 0.0005], ["Ga", 0.1702, 0.3306, 0.9998], ["Ga", 0.3393, 0.6643, 0.0018], ["Ga", 0.3381, 0.1659, 0.0002], ["Ga", 0.506, 0.4976, 0.0012], ["Ga", 0.6707, 0.8312, 0.9999], ["Ga", 0.5063, 0.9981, 0.9999], ["Ga", 0.6713, 0.3307, 0.9995], ["Ga", 0.8383, 0.6648, 0.9991], ["Ga", 0.837, 0.1649, 0.9983], ["N", 0.1693, 0.6629, 0.0141], ["N", 0.3386, 0.9973, 0.0144], ["N", 0.1698, 0.1644, 0.015], ["N", 0.3381, 0.4975, 0.0149], ["N", 0.5037, 0.8322, 0.0149], ["N", 0.5067, 0.3317, 0.0149], ["N", 0.6727, 0.6653, 0.0141], ["N", 0.8372, 0.9997, 0.0137], ["N", 0.671, 0.165, 0.0138], ["N", 0.8367, 0.4975, 0.0139], ["N", 0.0025, 0.8302, 0.0148], ["N", 0.0024, 0.3306, 0.0142], ["Ga", 0.1667, 0.6659, 0.0584], ["Ga", 0.3344, 1.0, 0.0583], ["Ga", 0.1671, 0.1665, 0.0584], ["Ga", 0.3337, 0.4991, 0.0586], ["Ga", 0.5007, 0.8337, 0.0585], ["Ga", 0.501, 0.3329, 0.0585], ["Ga", 0.6678, 0.6667, 0.0581], ["Ga", 0.834, 0.0005, 0.0579], ["Ga", 0.6675, 0.1666, 0.058], ["Ga", 0.8335, 0.4997, 0.058], ["Ga", 0.9999, 0.8329, 0.0585], ["Ga", 0.0001, 0.3326, 0.058], ["N", 0.0, 0.5, 0.0728], ["N", 0.1667, 0.8333, 0.0728], ["N", 0.0, 0.0, 0.0728], ["N", 0.1667, 0.3333, 0.0728], ["N", 0.3333, 0.6667, 0.0728], ["N", 0.3333, 0.1667, 0.0728], ["N", 0.5, 0.5, 0.0728], ["N", 0.6667, 0.8333, 0.0728], ["N", 0.5, 0.0, 0.0728], ["N", 0.6667, 0.3333, 0.0728], ["N", 0.8333, 0.6667, 0.0728], ["N", 0.8333, 0.1667, 0.0728], ["Ga", 0.0, 0.5, 0.1168], ["Ga", 0.1667, 0.8333, 0.1168], ["Ga", 0.0, 0.0, 0.1168], ["Ga", 0.1667, 0.3333, 0.1168], ["Ga", 0.3333, 0.6667, 0.1168], ["Ga", 0.3333, 0.1667, 0.1168], ["Ga", 0.5, 0.5, 0.1168], ["Ga", 0.6667, 0.8333, 0.1168], ["Ga", 0.5, 0.0, 0.1168], ["Ga", 0.6667, 0.3333, 0.1168], ["Ga", 0.8333, 0.6667, 0.1168], ["Ga", 0.8333, 0.1667, 0.1168], ["N", 0.1667, 0.6667, 0.1312], ["N", 0.3333, 1.0, 0.1312], ["N", 0.1667, 0.1667, 0.1312], ["N", 0.3333, 0.5, 0.1312], ["N", 0.5, 0.8333, 0.1312], ["N", 0.5, 0.3333, 0.1312], ["N", 0.6667, 0.6667, 0.1312], ["N", 0.8333, 1.0, 0.1312], ["N", 0.6667, 0.1667, 0.1312], ["N", 0.8333, 0.5, 0.1312], ["N", 0.0, 0.8333, 0.1312], ["N", 1.0, 0.3333, 0.1312], ["Ga", 0.1667, 0.6667, 0.1752], ["Ga", 0.3333, 1.0, 0.1752], ["Ga", 0.1667, 0.1667, 0.1752], ["Ga", 0.3333, 0.5, 0.1752], ["Ga", 0.5, 0.8333, 0.1752], ["Ga", 0.5, 0.3333, 0.1752], ["Ga", 0.6667, 0.6667, 0.1752], ["Ga", 0.8333, 1.0, 0.1752], ["Ga", 0.6667, 0.1667, 0.1752], ["Ga", 0.8333, 0.5, 0.1752], ["Ga", 0.0, 0.8333, 0.1752], ["Ga", 1.0, 0.3333, 0.1752], ["N", 0.0, 0.5, 0.1896], ["N", 0.1667, 0.8333, 0.1896], ["N", 0.0, 0.0, 0.1896], ["N", 0.1667, 0.3333, 0.1896], ["N", 0.3333, 0.6667, 0.1896], ["N", 0.3333, 0.1667, 0.1896], ["N", 0.5, 0.5, 0.1896], ["N", 0.6667, 0.8333, 0.1896], ["N", 0.5, 0.0, 0.1896], ["N", 0.6667, 0.3333, 0.1896], ["N", 0.8333, 0.6667, 0.1896], ["N", 0.8333, 0.1667, 0.1896], ["Ga", 0.0, 0.5, 0.2336], ["Ga", 0.1667, 0.8333, 0.2336], ["Ga", 0.0, 0.0, 0.2336], ["Ga", 0.1667, 0.3333, 0.2336], ["Ga", 0.3333, 0.6667, 0.2336], ["Ga", 0.3333, 0.1667, 0.2336], ["Ga", 0.5, 0.5, 0.2336], ["Ga", 0.6667, 0.8333, 0.2336], ["Ga", 0.5, 0.0, 0.2336], ["Ga", 0.6667, 0.3333, 0.2336], ["Ga", 0.8333, 0.6667, 0.2336], ["Ga", 0.8333, 0.1667, 0.2336], ["N", 0.1667, 0.6667, 0.248], ["N", 0.3333, 1.0, 0.248], ["N", 0.1667, 0.1667, 0.248], ["N", 0.3333, 0.5, 0.248], ["N", 0.5, 0.8333, 0.248], ["N", 0.5, 0.3333, 0.248], ["N", 0.6667, 0.6667, 0.248], ["N", 0.8333, 1.0, 0.248], ["N", 0.6667, 0.1667, 0.248], ["N", 0.8333, 0.5, 0.248], ["N", 0.0, 0.8333, 0.248], ["N", 1.0, 0.3333, 0.248], ["H", 0.3333, 1.0, 0.271], ["H", 0.1667, 0.1667, 0.271], ["H", 0.3333, 0.5, 0.271], ["H", 0.5, 0.8333, 0.271], ["H", 0.6667, 0.6667, 0.271], ["H", 0.6667, 0.1667, 0.271], ["H", 0.8333, 0.5, 0.271], ["H", 0.0, 0.8333, 0.271], ["H", 1.0, 0.3333, 0.271], ["O", 0.7588, 0.7178, 0.8452], ["O", 0.3485, 0.3252, 0.9086], ["O", 0.4185, 0.136, 0.7874], ["Sc", 0.9493, 0.9551, 0.7526], ["Sc", 0.8425, 0.329, 0.8591], ["Sc", 0.1379, 0.7107, 0.8638], ["O", 0.9189, 0.9926, 0.8463], ["O", 0.6436, 0.311, 0.6711], ["Sc", 0.3381, 0.3729, 0.6961], ["O", 0.157, 0.8426, 0.6735], ["N", 0.6498, 0.9748, 0.8978], ["O", 0.0381, 0.1914, 0.9045], ["Sc", 0.6373, 0.8406, 0.755], ["Sc", 0.2483, 0.9474, 0.8082], ["N", 0.5723, 0.4677, 0.794], ["O", 0.4874, 0.5541, 0.8471], ["N", 0.4313, 0.3222, 0.731], ["Sc", 0.9513, 0.5535, 0.808], ["Zr", 0.076, 0.1944, 0.8605], ["N", 0.3454, 0.1646, 0.9585], ["O", 0.6423, 0.1685, 0.7238], ["O", 0.1894, 0.5059, 0.9089], ["O", 0.2219, 0.1482, 0.8435], ["N", 0.7854, 0.8708, 0.7885], ["Sc", 0.8164, 0.2294, 0.7558], ["O", 0.299, 0.5141, 0.7298], ["O", 0.34, 0.8273, 0.9128], ["Sc", 0.0076, 0.3221, 0.932], ["Sc", 0.1016, 0.3519, 0.8006], ["Sc", 0.4759, 0.0174, 0.7562], ["O", 0.0108, 0.0302, 0.6718], ["O", 0.2988, 0.6671, 0.6723], ["O", 0.1143, 0.5346, 0.7872], ["Zr", 0.842, 0.5089, 0.9284], ["N", 0.172, 0.331, 0.9574], ["O", 0.8379, 0.1817, 0.9567], ["Sc", 0.342, 0.9957, 0.9362], ["Sc", 0.4871, 0.2007, 0.7008], ["Sc", 0.1424, 0.5013, 0.7007], ["N", 0.7812, 0.3791, 0.7813], ["O", 0.6819, 0.3333, 0.9567], ["O", 0.0205, 0.9891, 0.9592], ["Sc", 0.514, 0.9472, 0.8594], ["Zr", 0.2797, 0.1798, 0.7596], ["Sc", 0.6482, 0.5131, 0.8615], ["N", 0.268, 0.3302, 0.783], ["O", 0.9359, 0.1819, 0.7822], ["O", 0.99, 0.8443, 0.7229], ["O", 0.8613, 0.6591, 0.9578], ["O", 0.4748, 0.6509, 0.9049], ["N", 0.5042, 0.5129, 0.6734], ["O", 0.813, 0.1601, 0.6726], ["O", 0.6241, 0.8722, 0.8384], ["Zr", 0.1722, 0.1522, 0.9356], ["Zr", 0.6707, 0.6734, 0.692], ["O", 0.5196, 0.9979, 0.9571], ["O", 0.3189, 0.8545, 0.7806], ["Sc", 0.3676, 0.3597, 0.8248], ["O", 0.8027, 0.9991, 0.7267], ["N", 0.6463, 0.6577, 0.7376], ["O", 0.4982, 0.31, 0.8501], ["O", 0.4881, 0.998, 0.673], ["Zr", 0.736, 0.5413, 0.7603], ["Zr", 0.3489, 0.4869, 0.9348], ["O", 0.1138, 0.126, 0.7287], ["Sc", 0.8155, 0.3499, 0.6959], ["Zr", 0.6143, 0.2961, 0.81], ["Zr", 0.7614, 0.8767, 0.8751], ["Sc", 0.3186, 0.8291, 0.6965], ["O", 0.1761, 0.8257, 0.9594], ["O", 0.6732, 0.4729, 0.9044], ["O", 0.0773, 0.7822, 0.8291], ["O", 0.3321, 0.0261, 0.7241], ["O", 0.8897, 0.676, 0.7861], ["Sc", 0.1454, 0.0015, 0.6967], ["Zr", 0.5274, 0.8263, 0.9302], ["Zr", 0.2707, 0.6672, 0.76], ["O", 0.4669, 0.683, 0.7798], ["O", 0.6576, 0.1567, 0.8384], ["O", 0.3219, 0.1826, 0.6739], ["Sc", 0.6027, 0.6974, 0.8142], ["O", 0.3443, 0.6572, 0.9593], ["N", 0.1638, 0.6779, 0.7243], ["O", 0.6489, 0.0367, 0.7772], ["O", 0.4829, 0.8654, 0.7287], ["O", 0.93, 0.229, 0.8393], ["O", 0.8415, 0.3274, 0.9057], ["O", 0.9837, 0.5089, 0.673], ["O", 0.4996, 0.1544, 0.9082], ["Sc", 0.9853, 0.6778, 0.7021], ["O", 0.844, 0.8213, 0.9054], ["O", 0.4996, 0.481, 0.9595], ["N", 0.2074, 0.3851, 0.8427], ["O", 0.6547, 0.8262, 0.9596], ["O", 0.1532, 0.338, 0.6747], ["Sc", 0.9277, 0.8416, 0.8157], ["O", 0.8387, 0.6814, 0.6711], ["Sc", 0.4421, 0.498, 0.7582], ["Sc", 0.6803, 0.1513, 0.9279], ["Sc", 0.7829, 0.0507, 0.8116], ["Zr", 0.3472, 0.1327, 0.8749], ["O", 0.0229, 0.5183, 0.8485], ["Sc", 0.65, 0.9994, 0.6963], ["Zr", 0.1755, 0.6649, 0.9332], ["O", 0.1036, 0.9848, 0.7853], ["O", 0.8147, 0.5111, 0.7206], ["O", 0.0054, 0.4942, 0.9571], ["O", 0.6576, 0.8389, 0.6731], ["O", 0.7692, 0.4497, 0.8396], ["O", 0.3533, 0.9885, 0.8494], ["Sc", 0.9769, 0.1687, 0.7], ["Sc", 0.5126, 0.3273, 0.9343], ["N", 0.021, 0.6638, 0.9069], ["Sc", 0.9968, 0.8319, 0.9291], ["Sc", 0.3266, 0.5656, 0.8675], ["N", 0.9598, 0.3251, 0.7212], ["O", 0.33, 0.736, 0.8549], ["N", 0.1915, 0.0106, 0.9068]]}, "definitions": "The barrier for holes is the channel's valence edge less the insulator's, and that for electrons is the insulator's conduction edge less the channel's. By our own rule, the glass's valence edge passes over one filled level for every 20 anions, which in oxides usually puts it 0.2 to 0.7 eV under the highest, and with nitrogen can put it further. Its conduction edge passes over up to as many empty levels that are spread over fewer than ten atoms.", "run_times": ["r²SCAN and HSE06 on the channel's crystal (4 atoms): 11 s on 16 vCPUs (Intel Xeon).", "melt, quench and vibrations of the glass with PET-MAD, 6 runs (100 atoms): 1,825 to 1,915 s each on 4 vCPUs (AMD EPYC).", "r²SCAN relaxation of the glass in the DFT code, 6 runs (100 atoms): 185 to 1,062 s each on 16 vCPUs (AMD EPYC, Intel Xeon).", "levels of the glass in the DFT code, once with HSE06 and twice with dielectric-dependent PBE0, 6 runs (100 atoms): 205 to 370 s each on 16 vCPUs (AMD EPYC, Intel Xeon).", "melt and quench of the insulator on the channel with PET-MAD, 10 runs (286 atoms): 1,325 to 2,930 s each on 16 vCPUs (AMD EPYC).", "r²SCAN relaxation of the stack in the DFT code, 10 runs (376 atoms): 359 to 1,018 s each on 16 vCPUs (AMD EPYC, Intel Xeon)."]}